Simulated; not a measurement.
{"formula": "Cu2GaAlO4", "space_group": "P-3m1", "property": "lattice thermal conductivity", "of": {"temperature_K": 300}, "method": {"name": "the phonons' Boltzmann equation with three-phonon, four-phonon and isotope scattering, and wave-like tunnelling between branches, on forces from r²SCAN", "program": "The DFT code, phono3py 4.13 and FourPhonon 1.3, with our own scripts for the force constants", "known_error": "In our test of r²SCAN near 300 K on 44 crystals that are bonded in three dimensions, it lay typically 13% above single crystals' measured values and 50% above polycrystals', and one in ten was off by a factor of 2."}, "notes": ["Ga and Al are ordered here on sites with like surroundings, over which a real sample may mix them at random. The conductivity is the ordered model's. Scattering by disorder is left out, so the disordered alloy's may be several times lower, above all where it mixes unlike masses.", "The conductivity is a mean over directions, for the perfect lattice as it is at 0 K, whether or not that survives to this temperature.", "The force constants were fitted to the forces in 108 randomly displaced supercells, with Born charges found by perturbation theory with r²SCAN.", "The strongest bonds set the cubic forces' share, which says little of a loosely held atom.", "The carriers' medians are weighted by the heat that each mode carries, and that of the free path needn't be the product of the other two. These medians follow whichever modes still carry the heat, so more scattering can raise them.", "Branches are counted from the lowest at each wavevector.", "The phonons' mesh has 1,445 wavevectors, and a listed mode's share of the heat is that of all its equivalent wavevectors together. The modes nearest Γ also stand for the longer waves that the mesh misses, so their shares, and those of the lowest frequencies, depend on the mesh.", "Tunnelling between branches is in the conductivity, and is left out of the shares of the heat and of the medians.", "The grains' walls are taken to scatter every phonon. The values by axis within one grain have the bulk crystal's tunnelling.", "An element's sites are numbered in the order in which the structure lists them.", "Wavevectors q are in the reciprocal axes of the conventional cell.", "The remaining notes are on the crystal's structure and ground state.", "r²SCAN binds monovalent Cu in oxides too weakly against divalent Cu and the metal, by about 0.1 eV for each Cu atom in our test against measurement. So it makes Cu₂O unstable against CuO and Cu, though the real one is stable.", "r²SCAN puts Cu's and Ag's filled d levels too high, so such a compound's gap is typically 0.8 to 1.5 eV too narrow, and can close."], "structure": {"cell": {"a": 2.905, "c": 11.375}, "sites": [["Cu", "2d", "1/3", "2/3", 0.2534], ["Ga", "1a", 0, 0, 0], ["Al", "1b", 0, 0, 0.5], ["O", "2d", "1/3", "2/3", 0.0905], ["O", "2d", "1/3", "2/3", 0.4167]], "relaxed_in": "r²SCAN", "starting_structure": "a calculated one from the Open Quantum Materials Database"}, "values": {"conductivity_W_per_m_K": 39, "conductivity_by_axis_W_per_m_K": {"a": 33, "b": 33, "c": 52}, "isotopically_pure_conductivity_W_per_m_K": 40, "conductivity_in_100_nm_grains_W_per_m_K": 18, "conductivity_by_axis_within_one_100_nm_grain_W_per_m_K": {"a": 17, "b": 17, "c": 18}, "frequency_below_which_heat_is_carried_in_100_nm_grains_cm-1": {"50%": 173, "90%": 394}, "percent_of_heat_by_the_lowest_three_branches_in_100_nm_grains": 23, "lattice_thermal_diffusivity_mm2_per_s": 13, "isochoric_heat_capacity_MJ_per_m3_K": 2.95, "heat_carriers": {"median_free_path_nm": 160, "median_speed_km_per_s": 4.1, "median_lifetime_ps": 37, "percent_of_heat_capacity_that_carries_half_the_heat": 0.8}, "frequency_below_which_heat_is_carried_cm-1": {"50%": 72, "90%": 289}, "percent_of_heat_by_frequency_cm-1": {"0 to 50": 24, "50 to 100": 35, "100 to 150": 12, "150 to 200": 10, "200 to 250": 7, "250 to 300": 3, "300 to 350": 3, "350 to 400": 2, "over 400": 5}, "percent_of_heat_by_branch": {"1": 22, "2": 17, "3": 14, "4": 3, "5": 10, "6": 3, "7 to 24": 29}, "modes_that_carry_the_most_heat": [{"branch": 1, "at": "q = (1/17, 0, 0)", "equivalent_wavevectors": 6, "frequency_cm-1": 20, "speed_km_per_s": 2.7, "lifetime_ps": 870, "percent_of_heat": 6.4}, {"branch": 3, "at": "q = (0, 1/17, 1/5)", "equivalent_wavevectors": 6, "frequency_cm-1": 67, "speed_km_per_s": 7.5, "lifetime_ps": 81, "percent_of_heat": 3.8}, {"branch": 2, "at": "q = (0, 0, 1/5)", "equivalent_wavevectors": 2, "frequency_cm-1": 15, "speed_km_per_s": 2.6, "lifetime_ps": 2000, "percent_of_heat": 3.5}, {"branch": 1, "at": "q = (0, 0, 1/5)", "equivalent_wavevectors": 2, "frequency_cm-1": 15, "speed_km_per_s": 2.6, "lifetime_ps": 2000, "percent_of_heat": 3.5}, {"branch": 3, "at": "q = (1/17, 0, 1/5)", "equivalent_wavevectors": 6, "frequency_cm-1": 67, "speed_km_per_s": 7.5, "lifetime_ps": 68, "percent_of_heat": 3.1}, {"branch": 3, "at": "q = (0, 0, 1/5)", "equivalent_wavevectors": 2, "frequency_cm-1": 58, "speed_km_per_s": 9.7, "lifetime_ps": 130, "percent_of_heat": 3.1}, {"branch": 2, "at": "q = (1/17, 1/17, 1/5)", "equivalent_wavevectors": 12, "frequency_cm-1": 59, "speed_km_per_s": 5.5, "lifetime_ps": 66, "percent_of_heat": 2.6}, {"branch": 3, "at": "q = (1/17, 0, 0)", "equivalent_wavevectors": 6, "frequency_cm-1": 52, "speed_km_per_s": 5.9, "lifetime_ps": 55, "percent_of_heat": 2.0}], "heat_capacity_weighted_anharmonic_linewidth_percent_of_frequency": 1.6, "cubic_forces_at_classical_thermal_displacements_percent_of_harmonic": 16, "four_phonon_percent_of_heat_carrying_phonons_scattering": 9, "tunnelling_percent_of_conductivity": 1}, "ground_state": {"method": "r²SCAN", "program": "dft", "energy_above_hull_meV_per_atom": 10, "magnetic_order": "none"}, "notes_on_the_results": {"notes": ["The conductivity would be 13% higher without four-phonon scattering, and 1% lower in the relaxation-time approximation.", "Our own correction for the longest sound waves, which phono3py's mesh samples poorly, gives 12% of the conductivity.", "By the fitted force constants, the lowest optical mode at Γ is 65 cm⁻¹, moving the atoms mostly perpendicular to c, with 38% of its kinetic energy on O (24% on O2 and 14% on O1), 37% on Ga and 21% on Al; and the lowest mode of the waves that double the cell, at A, is 35 cm⁻¹, moving the atoms mostly perpendicular to c, with 51% of its kinetic energy on Ga, 27% on Cu and 22% on O (22% on O1). Under 40 cm⁻¹ the fit can be off by tens of cm⁻¹, and can hide a weak instability.", "A separate calculation of its harmonic spectrum, by frozen waves, found no imaginary mode at its own wavevectors."]}, "run_times": {"this_property": ["Drawing of randomly displaced supercells: 1 s on 4 vCPUs (AMD EPYC).", "r²SCAN single point, 54 runs (40 atoms): from 13 s to 29 s (both of those: 24 k-points) on 16 vCPUs, summing to 14 min.", "r²SCAN single point, 58 runs: from 13 s (24 atoms, 32 k-points) to 42 s (32 atoms, 24 k-points) on 4 vCPUs (AMD EPYC), summing to 24 min.", "r²SCAN DFPT permittivity and Born charges with their ground state (8 atoms, 225 k-points, further k-points of its own for the field's response): 12 s on 16 vCPUs (AMD EPYC).", "phono3py and FourPhonon, phonon Boltzmann transport with three-phonon scattering and randomly sampled four-phonon processes, after a fit of force constants to given forces (8 atoms, 1,445 three-phonon q-points): 7.8 min on 16 vCPUs (AMD EPYC).", "Together these used 7.6 vCPU-hours."]}}